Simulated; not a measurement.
{"formula": "Mg6CdZnO8", "space_group": "P4/mmm", "property": "refractive index and optical absorption", "method": {"name": "r²SCAN by independent particles, moved to HSE06's gap, without excitons, local fields, phonons or spin–orbit coupling", "program": "dft", "known_error": "In our tests on 54 crystals with direct gaps over 1.2 eV, it missed the refractive index measured below the gap by 3% on average, while Abbe numbers were about a quarter too high, and absorption near the edge was often only half the measured."}, "notes": ["The onsets share the error of HSE06's gap. In our tests on 31 oxides and halides of Zn, Cd, Ga, In, Ge, Sn or Sb, HSE06's gap was nearly always narrower than the measured one, by 0.55 eV on average.", "The remaining notes are on the crystal's structure and ground state.", "The gap of an oxide of Zn, Cd, In or tetravalent Sn in r²SCAN is often half the real one."], "structure": {"cell": {"a": 4.32, "c": 8.57}, "sites": [["Mg", "1a", 0, 0, 0], ["Mg", "1b", 0, 0, 0.5], ["Mg", "4i", 0, 0.5, 0.2565], ["Cd", "1c", 0.5, 0.5, 0], ["Zn", "1d", 0.5, 0.5, 0.5], ["O", "2e", 0, 0.5, 0.5], ["O", "2f", 0, 0.5, 0], ["O", "2g", 0, 0, 0.25], ["O", "2h", 0.5, 0.5, 0.2651]], "relaxed_in": "r²SCAN", "starting_structure": "a calculated one from the Materials Project"}, "values": {"refractive_index_at_long_wavelengths": 1.81, "electronic_permittivity": 3.27, "refractive_index_at_589_nm": 1.84, "refractive_index_at_589_nm_by_polarisation": {"across c": 1.84, "along c": 1.83}, "birefringence_at_long_wavelengths": 0.006, "birefringence_at_589_nm": 0.007, "abbe_number": 44, "onset_of_direct_absorption_at_1_per_μm_eV": 5.03, "onset_above_band_gap_eV": 2.07, "onset_of_direct_absorption_at_10_per_μm_eV": 5.63, "direct_absorption_at_589_nm_per_μm": 0, "efficiency_of_an_ideal_solar_cell_0.5_μm_thick_by_direct_absorption_percent": 0.0}, "ground_state": {"method": "r²SCAN", "program": "dft", "energy_above_hull_meV_per_atom": 79, "magnetic_order": "none"}, "notes_on_the_results": {"notes": ["Every transition is moved up by 0.92 eV, which makes the least direct gap 5.02 eV, as in HSE06. The band gap in HSE06 is 2.96 eV, and without phonons nothing is absorbed between the two.", "The transition across r²SCAN's least direct gap, at Γ, is allowed: its Kane energy 2|p|²/m is 6.49 eV, as a mean over polarisations (9.7 across c and 0.00 along c). That is summed over the 2 transitions within about 0.03 eV of the lowest. Another strong transition lies only 0.07 eV higher, and isn't counted.", "The polarisations' onsets lie close together: their spread, from where one reaches 1 per μm to where all do, is 0.07 eV.", "Up to 12 eV, the mean ε₂, smoothed, has peaks of 2.8 at 7.6 eV and 3.6 at 10.9 eV.", "Sunlight (AM1.5G) offers 2.1 mA/cm² above the band gap of 2.96 eV, of which a film 500 nm thick on a mirror, with no reflection at its front, absorbs 0.0 by direct transitions. With only the radiative loss of a perfect absorber with that gap, a film's efficiency would be 0.0%."]}, "run_times": {"this_property": ["HSE06 single point (16 atoms, 64 k-points): 14 s on 16 vCPUs (AMD EPYC).", "r²SCAN single point with independent-particle optics, 2 runs (16 atoms, 100 k-points): 10 s (1 k-point for the optics, 25 empty bands) and 2.0 min (40 empty bands) on 4 vCPUs (AMD EPYC).", "Together these used 13 vCPU-minutes."]}}